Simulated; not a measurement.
{"formula": "NaSbI4", "space_group": "C2/m", "property": "relaxed structure and formation energy", "method": {"name": "r²SCAN+rVV10", "program": "our DFT code", "known_error": "On layered crystals in our tests, it missed measured formation enthalpies by 0.08 eV per atom and volumes by 1.9% on average. Its competing phases and elements may have used any of our builds. Put on one zero, their energies agreed within 0.13 meV per atom in nine of ten, but about one magnetic run in fifty ended in another state."}, "notes": ["The values with spin–orbit coupling rest on a further run, with no atom moved. All the others leave it out. In our tests on six compounds, our DFT code and VASP differed by 0.01 eV per atom on average in the coupling's effect on the formation energy.", "The hull is built from a list of measured and predicted phases of these elements, in the same method. Most of those were relaxed by a learned potential and then loosely by DFT, which in a few left the potential's cell as it was.", "A label such as I1 counts that element's sites, in the structure's order.", "The formation energy is relative to bcc Na, rhombohedral Sb and solid I₂.", "Our list of phases has no other structure of this formula, so none was compared.", "The gap of a halide in r²SCAN+rVV10 is typically 25 to 35% too narrow, by our tests.", "With spin–orbit coupling a gap in r²SCAN+rVV10 is usually too narrow, so it needn't be nearer the real one than the gap without."], "structure": {"cell": {"a": 15.806, "b": 4.348, "c": 7.729, "beta": 119.14}, "sites": [["Na", "2a", 0, 0, 0], ["Sb", "2d", 0, 0.5, 0.5], ["I", "4i", 0.1317, 0, 0.7854], ["I", "4i", 0.3751, 0, 0.6929]], "relaxed_in": "r²SCAN+rVV10", "before_relaxation": {"source": "a calculated one from the Alexandria database", "space_group": "C2/m", "cell": {"a": 17.456, "b": 4.422, "c": 8.006, "beta": 116.86}, "sites": [["Na", "2a", 0, 0, 0], ["Sb", "2d", 0, 0.5, 0.5], ["I", "4i", 0.1162, 0, 0.7633], ["I", "4i", 0.3894, 0, 0.7017]]}}, "values": {"formation_energy_eV_per_atom": -0.711, "energy_above_hull_meV_per_atom": 24, "cohesive_energy_eV_per_atom": 2.33, "band_gap_eV": 1.65, "gap_is_direct": false, "least_direct_gap_eV": 1.81, "density_g_per_cm3": 4.67, "volume_Å3_per_atom": 38.66, "magnetic_order": "none", "formation_energy_with_spin_orbit_eV_per_atom": -0.696, "band_gap_with_spin_orbit_eV": 1.36, "least_direct_gap_with_spin_orbit_eV": 1.47, "dimensions_of_bonding": 2, "is_polar": false, "nearest_neighbours_Å": {"Sb–I": 3.0, "Na–I": 3.11}, "neighbours": {"Na": "6 I (4 at 3.11 and 2 at 3.23 Å) [NaI₆ octahedron, angles 86 to 94°]", "Sb": "6 I (2 at 3.00 and 4 at 3.07 Å) [SbI₆ octahedron]", "I1": "2 Sb at 3.07 Å and 1 Na at 3.23 Å", "I2": "1 Sb at 3.00 Å and 2 Na at 3.11 Å"}, "lowest_mixture_of_other_formulas": [{"formula": "SbI3", "space_group": "R-3", "share_of_atoms": 0.667, "formation_energy_eV_per_atom": -0.367, "structure_is_from": "the Materials Project"}, {"formula": "NaI", "space_group": "Fm-3m", "share_of_atoms": 0.333, "formation_energy_eV_per_atom": -1.472, "structure_is_from": "the Materials Project"}], "energy_above_that_mixture_meV_per_atom": 24}, "notes_on_the_results": {"notes": ["DFT reaches this structure both by itself and after a learned potential has taken the relaxation's first steps. No distortion of lower symmetry was looked for, except any that an order of spins or orbitals brings, so the crystal may be unstable against one.", "Through its 6 I, Na shares edges with 2 Na and 4 Sb. Through its 6 I, Sb shares edges with 4 Na and 2 Sb.", "The strongest bonds, judged by their lengths, form layers, and the shortest contact between those is I–I at 4.20 Å.", "No moments survive from a start with parallel spins.", "The band gap is indirect, from a point near k = (0.49, 0.25, −0.22) to the zone-boundary point k = (1, 0, 0). The least direct gap lies at the zone-boundary point k = (1, 0, 0). Here k is in the reciprocal axes of the conventional cell."]}, "run_times": {"relaxation_and_ground_state": ["The learned potential PET-MAD, first guess at the structure, which DFT may not use (6 atoms): 14 s on 4 vCPUs (AMD EPYC).", "Our DFT code, r²SCAN+rVV10 single point, 3 runs (6 atoms): from 5 s (36 k-points) to 31 s (45 k-points, spin-polarised) on 4 vCPUs, summing to 54 s.", "Our DFT code, r²SCAN+rVV10 relaxation, 2 runs (6 atoms): 5 s (24 k-points, 6 steps) and 6 s (45 k-points, 7 steps) on 16 vCPUs (AMD EPYC).", "Our DFT code, r²SCAN+rVV10 relaxation, 2 runs (6 atoms): 7 s (36 k-points, 2 steps) and 19 s (200 k-points, 5 steps) on 4 vCPUs.", "Our DFT code, r²SCAN+rVV10 single point with band energies, 3 runs (6 atoms, 48 k-points): from 7 s (bands at 60 k-points) to 32 s (bands at 93 k-points) on 4 vCPUs, summing to 49 s.", "Our DFT code, r²SCAN+rVV10 single point with band energies (6 atoms, 48 k-points, bands at 30 k-points): 6 s on 16 vCPUs (AMD EPYC).", "Our DFT code, r²SCAN+rVV10+SOC single point with band energies (6 atoms, 36 k-points, bands at 13 k-points): 8 s on 16 vCPUs (Intel Xeon).", "Our DFT code, r²SCAN+rVV10+SOC single point with band energies (6 atoms, 36 k-points, with a search for the band edges over many further k-points): 29 s on 4 vCPUs (AMD EPYC).", "Together these used 18 vCPU-minutes."]}}